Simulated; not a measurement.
{"series": "Knocking O, kicked with any ligands of its own, off rutile SnO₂, along the normal", "what_changes": "the face and its ending, and with them the slab", "about": "These values are gathered from the members' own records, and the series may have further members that aren't given here. A pair of members is compared in the methods that have both. The methods disagree on it if two put it in opposite orders, each by more than any stated margin, and it's otherwise too close to tell if one is within that margin. Signs are counted likewise. A percentage is null where the mean size is within the margin. Agreement between methods doesn't show that they're right.", "quantities": [{"quantity": "the least kick that takes it off, in eV", "methods_and_checks": ["Molecular dynamics in r²SCAN in VASP, on few k-points, with each threshold found to within 3%. Where surfaces are compared, each has one site, chosen for its few bonds to the host, and beside a foreign atom if any is. It needn't be the easiest site. A group's atoms all get the same velocity, and the threshold for a recoil of just one of them could be quite different. A sample was searched again in other functionals. Three thresholds in r²SCAN were checked against electron-beam damage. A threshold's largest part is the energy to free an atom, which was checked by 24 elements' cohesive energies, without zero-point or spin–orbit terms. In r²SCAN those are a mean of 0.36 eV (6%) off, and the differences between elements 0.51 eV (25%), of which 94% have the right sign. The three thresholds meet the marks that were set beforehand, and those differences miss theirs, of 20%. Neither check has a surface of this sort, so it's unchecked."], "members": [{"member": "bare rutile SnO₂(110): O from atom 138, with 2 bonds to Sn", "note": "Its own record lists doubts.", "r²SCAN": 5.91}, {"member": "fluorinated rutile SnO₂(110), with 4.7 terminal F and 4.7 bridging F per nm²: O from atom 120, with 3 bonds to Sn", "r²SCAN": 8.79}]}, {"quantity": "the frozen removal energy, in eV", "methods_and_checks": ["In VASP, on few k-points. The energy to take the kicked atoms far away with every atom frozen, theirs and the slab's, as single points on the r²SCAN structure. The slab and the free atoms are each neutral, and each the lowest that a few starting spins led to. The other methods start from r²SCAN's electronic states, and only rVV10 has long-range dispersion. Nothing relaxes, so it's more than a desorption energy. It can't be measured."], "members": [{"member": "bare rutile SnO₂(110): O from atom 138, with 2 bonds to Sn", "note": "Its own record lists doubts.", "r²SCAN": 5.53, "r²SCAN+rVV10": 5.6, "PBEsol": 5.63, "RPBE": 4.88, "HSE06": 5.29}, {"member": "fluorinated rutile SnO₂(110), with 4.7 terminal F and 4.7 bridging F per nm²: O from atom 120, with 3 bonds to Sn", "r²SCAN": 7.19, "r²SCAN+rVV10": 7.3, "PBEsol": 7.12, "RPBE": 6.19, "HSE06": 6.95}], "agreement": {"margin": 0.1, "all methods": {"on_each_member's_sign": {"agree": 2, "disagree": 0}, "on_each_pair's_order": {"agree": 1, "disagree": 0}}, "r²SCAN+rVV10 against r²SCAN": {"on_each_member's_sign": {"agree": 2, "disagree": 0}, "on_each_pair's_order": {"agree": 1, "disagree": 0}, "mean_difference": 0.09, "mean_absolute_difference_as_percent_of_the_mean_size": 1.4, "mean_absolute_difference_in_changes_between_members_as_percent_of_their_mean_size": 2.4}, "PBEsol against r²SCAN": {"on_each_member's_sign": {"agree": 2, "disagree": 0}, "on_each_pair's_order": {"agree": 1, "disagree": 0}, "mean_difference": 0.015, "mean_absolute_difference_as_percent_of_the_mean_size": 1.3, "mean_absolute_difference_in_changes_between_members_as_percent_of_their_mean_size": 10.2}, "RPBE against r²SCAN": {"on_each_member's_sign": {"agree": 2, "disagree": 0}, "on_each_pair's_order": {"agree": 1, "disagree": 0}, "mean_difference": -0.825, "mean_absolute_difference_as_percent_of_the_mean_size": 13.0, "mean_absolute_difference_in_changes_between_members_as_percent_of_their_mean_size": 21.1}, "HSE06 against r²SCAN": {"on_each_member's_sign": {"agree": 2, "disagree": 0}, "on_each_pair's_order": {"agree": 1, "disagree": 0}, "mean_difference": -0.24, "mean_absolute_difference_as_percent_of_the_mean_size": 3.8, "mean_absolute_difference_in_changes_between_members_as_percent_of_their_mean_size": 0.0}}}]}